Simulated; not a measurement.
{"formula": "CsPb2NiCl8", "space_group": "P-1", "property": "band gap", "method": {"name": "HSE06, without phonons or spin–orbit coupling", "program": "dft", "known_error": "In our tests on 44 magnetic insulators of 3d metals, HSE06 missed the measured gap, mostly an edge of absorption, by 0.7 eV on average, and was usually too wide."}, "notes": ["The least direct gap is taken within one spin.", "Spin–orbit coupling, which is left out, may narrow or close this gap.", "In our tests on 186 insulators with lead, it took 0.3 eV off the gap in the median, and up to 1.4.", "HSE06's band edges were sought on its k-mesh, at points where the ground state's bands lie at or near their edges, and where its own levels pointed to a narrower gap. So a place that symmetry doesn't fix is usually taken from those bands, and is only rough.", "HSE06 can hold up moments and open a false gap in a compound that is really a metal, as many with one d electron or a mixed valence are.", "HSE06 with spin–orbit coupling isn't set up here for magnets.", "Coordinates of k are in the reciprocal axes of the conventional cell.", "The remaining notes are on the crystal's structure and ground state.", "r²SCAN+U+rVV10 can choose the wrong magnetic order, or give one to a crystal that really has none."], "caution": "The crystal's structure or ground state is in some doubt; see the notes after the results.", "values": {"band_gap_eV": 0.06, "gap_type": "indirect", "valence_top_at": "near k = (−0.47, 0.15, 0.48)", "conduction_bottom_at": "zone-boundary point k = (0.5, −0.5, 0)", "least_direct_gap_eV": 0.29, "least_direct_gap_at": "near k = (−0.49, 0.3, 0.24)", "band_gap_with_spin_orbit_eV": null, "sizes_of_the_largest_moments_within_atomic_spheres_μB": {"Ni": 1.22, "Cl": 0.1}}, "structure": {"cell": {"a": 6.421, "b": 6.74, "c": 8.112, "alpha": 71.69, "beta": 91.12, "gamma": 91.05}, "sites": [["Cs", "1a", 0, 0, 0], ["Pb", "2i", 0.4706, 0.4705, 0.2649], ["Ni", "1g", 0, 0.5, 0.5], ["Cl", "2i", 0.017, 0.4499, 0.2194], ["Cl", "2i", 0.2479, 0.2437, 0.6037], ["Cl", "2i", 0.2532, 0.7642, 0.4147], ["Cl", "2i", 0.4936, 0.7824, 0.9466]], "relaxed_in": "r²SCAN+U+rVV10 (U = 2.4 eV on Ni)", "starting_structure": "a calculated one from the Alexandria database"}, "ground_state": {"method": "r²SCAN+U+rVV10", "program": "dft", "energy_above_hull_meV_per_atom": 99, "band_gap_eV": 0.0, "band_gap_with_spin_orbit_eV": 0.0, "magnetic_order": "ferromagnetic", "kind_of_order_is_decided_in_this_method": false}, "notes_on_the_results": {"notes": ["Both edges belong to the majority spin.", "The remaining notes are on the crystal's structure and ground state.", "The magnetic order is undecided, since the lowest states are too close to rank with confidence.", "The ground state's Fermi level lies about 0.5 eV below a gap of about 2.1 eV, with 1 hole between them for every 12 atoms.", "The crystal comes out as a metal with its U, which suits insulators: a U favours moments, and an order of charges or orbitals that would open a gap can be missed."]}, "run_times": {"this_property": ["HSE06 single point with band energies, 4 runs (12 atoms, 48 k-points, spin-polarised): from 61 s (bands at 13 k-points) to 88 s (bands at 15 k-points) on 32 vCPUs (Intel Xeon), summing to 4.8 min.", "PBEsol+U single point, 2 runs (12 atoms, 12 k-points, spin-polarised): 18 to 24 s each on 4 vCPUs (Intel Xeon).", "PBEsol+U search for the lowest filling of the orbitals (12 atoms, 12 k-points, spin-polarised, light settings): 26 s on 4 vCPUs (Intel Xeon).", "Together these used 2.6 vCPU-hours."]}}